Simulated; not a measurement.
{"property": "binding of a point defect to a dislocation", "host": "Si", "host_structure": "diamond-cubic", "dislocation": "Lomer edge dislocation", "burgers_vector": "1/2⟨110⟩, 3.85 Å long", "line": "⟨110⟩", "glide_plane": "{001}", "form": "5/7 ring (rings as seen along the line)", "defect": "interstitial La", "series": ["Interstitials at the Lomer edge dislocation in Si, by defect", "Interstitial La at the dislocations of Si, by dislocation", "Interstitial La at the Lomer edge dislocation in diamond-cubic elements, by host"], "definition": "The defect's energy in the perfect crystal less that at its best place found at the core, each over the same cell without it, so that a positive value means attraction. The defect is defined by the atoms added and removed, and may take any shape. The main value has the Fermi level at the middle of each method's own gap, and on each side the charge that HSE06 makes stable there, among those found. The cores' own bands keep their filling.", "cell": "A periodic cell of 560 atoms, 15.4 Å long along the line, has two straight dislocations of opposite sign. Each lies 19 Å from the nearest other, and the cell was strained to cancel its mean stress, except along the line. One dislocation takes the defect.", "method": "Plane-wave PAW DFT in our DFT code, at 0 K, with no vibrations or spin–orbit coupling. Every run has a cutoff of 330 eV (the middle of its fade, and below the program's default for many elements) and Gaussian smearing of 0.01 eV. r²SCAN relaxed the structures, at its own lattice. The values in HSE06 and a dielectric-dependent r²SCAN hybrid (8.5% exact exchange, which is 1/ε∞ in r²SCAN) are single points on those. Each supercell's energy follows our DFT code's search for lower electronic states, magnetic ones included. The reference is a perfect supercell of 576 atoms with the same length along the line. Forces are under 0.02 eV/Å, at the k-point (¼, ¼, ¼). Charged cells have Kumagai and Oba's correction, with r²SCAN's static permittivity (a mean of 11.7), and the two cells are aligned by the potential at the atoms farthest from the cores. A charge counts only where our own test finds its carriers bound to the defect, and not spread through the cell or along a core. A carrier that only a hybrid's own relaxation would trap is missed.", "search": "At the core the learned potential PET-MAD made 96 relaxations, from unlike hollows and other places and from random leaps. At each charge of the main search another learned potential relaxed 76 starts. In 240 more in all, the interstitial had changed places with a near atom. DFT relaxed 15 structures: the lowest of those, and at other charges its own lowest. The perfect crystal was searched likewise, with 15 in DFT.", "known_errors": "This kind of calculation missed its small check against measurements. In Si, r²SCAN binds neutral O 44% and neutral B 90% more strongly than measured, and neutral Au 53% more weakly, though measurements average over sites. A weaker check of sites, mostly against images of nitride alloys, passed with 9 of 10: in eight cases in GaN, AlN and diamond (four from one experiment) r²SCAN puts the solute on the observed side of the core, as its size alone would, and in GaN it picks the dislocation that gathers more Al, but not the one that gathers more Mg. Binding energies in other hosts, and the charge levels, are unchecked. In 15 repeats, a cell with 1.8 times the atoms changed r²SCAN's binding by 0.025 eV (3%) on average, and by up to 0.08 eV (20%) for a charged dopant in GaAs. In 5, a longer line changed it by 0.016 eV (1%) on average. In 29 random cases, two searches from different seeds, one twice as wide and neither with exchanges of atoms, gave main values within 0.05 eV in 25. For a vacancy and an interstitial in SiC they differed by 0.6 and 0.7 eV (19 and 66%). In 6 cases the energy at some charge differed by over 0.1 eV, so the other charges and the levels are less sure. On 67 bindings in 14 semiconductors, r²SCAN in VASP differed by 0.024 eV (2%) on average, and at most by 0.18 eV (43%), for Cu in InP. That leaves out five in which VASP ended in another spin state, and those in which it gave no value. In 58 tests of r²SCAN, PBEsol and RPBE on small cells, these settings gave forces within 0.5% of those at 600 eV with the default cores.", "doubts": ["Some of these results are doubtful; see the notes after them."], "charge": {"at_the_core": 1, "in_the_perfect_crystal": 1}, "binding_energy_eV": {"r²SCAN": 3.97, "HSE06": 3.95, "dielectric-dependent r²SCAN hybrid": 4.11}, "by_charge": {"+3": {"r²SCAN at the core": "13 Si at 2.92–3.33 Å, 0.0 μB, but not stable while the clean core is neutral, so the core itself may hold these carriers", "r²SCAN in the perfect crystal": "10 Si at 2.67–2.92 Å, 0.0 μB, and metastable, as freeing carriers to a band gains 0.32 eV"}, "+2": {"r²SCAN at the core": "13 Si at 2.87–3.48 Å, 1.0 μB", "r²SCAN in the perfect crystal": "10 Si at 2.84–3.50 Å, 1.0 μB, and metastable, as freeing carriers to a band gains 0.17 eV"}, "+1": {"r²SCAN at the core": "12 Si at 2.80–3.49 Å, 0.0 μB", "r²SCAN in the perfect crystal": "10 Si at 2.91–3.52 Å, 0.0 μB", "binding_eV": {"r²SCAN": 3.97, "HSE06": 3.95}}, "0": {"r²SCAN at the core": "11 Si at 2.79–3.32 Å, 1.0 μB", "r²SCAN in the perfect crystal": "8 Si at 2.84–3.13 Å, 1.0 μB", "binding_eV": {"r²SCAN": 3.99, "HSE06": 3.91}}, "−1": {"r²SCAN at the core": "11 Si at 2.78–3.32 Å, 0.0 μB", "r²SCAN in the perfect crystal": "8 Si at 2.80–3.13 Å, 0.0 μB", "binding_eV": {"r²SCAN": 4.14, "HSE06": 4.1}}, "−3": {"r²SCAN at the core": "leaves electrons in a band", "r²SCAN in the perfect crystal": "not calculated"}}, "charge_levels": {"about": "Transitions between the charges that count, in eV above the perfect crystal's valence edge, so with no shallow, hydrogen-like ones. HSE06 has only the charges that r²SCAN makes stable in or near its gap, at the core or in the crystal. The core's are given only within the window in which the clean core stays neutral, as judged by the clean array's bands and by opening a bond to trap two carriers.", "r²SCAN": {"crystal's_gap": 0.77, "in_the_perfect_crystal": {"+1/0": 0.43, "0/−1": 0.7}, "window": [0.21, 0.54], "at_the_core": {"+1/0": 0.42}, "binding_eV_with_the_Fermi_level_at_the_window's_ends": [3.97, 3.99]}, "HSE06": {"crystal's_gap": 1.15, "in_the_perfect_crystal": {"+3/+1": 0.13, "+1/0": 0.67, "0/−1": 1.0}, "window": [0.23, 0.93], "at_the_core": {"+2/+1": 0.27, "+1/0": 0.71, "0/−1": 0.81}, "binding_eV_with_the_Fermi_level_at_the_window's_ends": [3.99, 4.03]}}, "by_place": {"about": "r²SCAN's binding at each unlike place that it relaxed, with the charge +1 there and in the perfect crystal. ", "columns": ["x from the core's middle (Å)", "y", "the clean site's volume (% over the crystal's)", "nearest atoms", "binding (eV)"], "rows": [[-0.2, -0.6, 8.1, "12 Si at 2.80–3.49 Å", 3.97], [-0.2, -1.4, 11.7, "11 Si at 2.81–3.32 Å", 3.81], [3.9, 0.4, 3.9, "13 Si at 2.78–3.47 Å"]]}, "structures_in_r²SCAN": {"about": "Of the main states. Atoms are given in Å from the guest, with z along the line, and at the core y normal to {001}. The crystal's nearest neighbours are 2.36 Å apart. An interstitial's clean site is the six nearest atoms of the clean cell. A Löwdin charge depends on its basis, and suits only a comparison of the two places.", "clean_core": {"period_ang": 3.85, "in_7.70_ang_of_line": {"rings_of_3_4_5_or_7_atoms": {"5": 4, "7": 4}, "atoms_without_their_four_usual_neighbours": {}}, "shortest_and_longest_bonds_ang": {"Si–Si": [2.27, 2.56]}, "least_and_greatest_bond_angle_deg": [96, 129]}, "at_the_core": {"ang_from_the_core's_middle": 0.6, "side": "away from the extra half-plane (stretched)", "clean_site's_Voronoi_volume_percent_over_the_crystal's": 8.1, "electron's_potential_energy_at_the_clean_site_over_the_far_atoms'_eV": -0.17, "nearest_atoms": "12 Si at 2.80–3.49 Å", "host_atoms_that_moved_over_0.3_bonds": 0, "Lowdin_charge_e": 0.34, "moment_added_to_the_cell_muB": 0.0, "charge_correction_eV": 0.08, "atoms": ["La 0.00 0.00 0.00", "Si -2.55 -1.17 0.00", "Si 0.52 -2.78 0.00", "Si -1.11 1.94 -1.99", "Si -1.11 1.94 1.99", "Si 2.69 -1.40 0.00", "Si 1.38 1.90 -1.97", "Si 1.38 1.90 1.97", "Si -2.67 0.16 -1.95", "Si -2.67 0.16 1.95", "Si 2.87 0.06 -1.93", "Si 2.87 0.06 1.93", "Si -1.53 3.14 0.00", "Si 1.85 3.11 0.00"]}, "in_the_perfect_crystal": {"nearest_atoms": "10 Si at 2.91–3.52 Å", "host_atoms_that_moved_over_0.3_bonds": 2, "Lowdin_charge_e": 0.6, "moment_added_to_the_cell_muB": 0.0, "charge_correction_eV": 0.08, "atoms": ["La 0.00 0.00 0.00", "Si 0.46 2.87 0.22", "Si 0.45 -2.87 0.24", "Si -1.90 -2.24 0.24", "Si -0.71 2.22 -1.82", "Si -0.67 2.10 2.23", "Si 1.61 -2.08 -1.74", "Si 1.58 -2.00 2.19", "Si 2.71 2.00 0.23", "Si -2.86 1.20 -1.67", "Si -2.85 -1.20 -1.69", "Si -2.85 1.18 2.14", "Si -2.85 -1.20 2.16", "Si 0.45 -1.18 -3.59", "Si 0.47 1.20 -3.60"]}}, "notes_on_the_results": {"doubts": ["With the guest taken out again, the dislocation relaxed up to 1.26 eV below the clean cell in r²SCAN. In every method such a fall is taken off the binding of each state whose core has changed in that way, which the main one's hasn't. A state that is only about halfway there is unsure by the whole fall, and a level includes any difference between its two charges' falls.", "So whatever happens over about 5 Å from a core may owe more to the cell than to a lone dislocation."]}, "run_times": ["r²SCAN relaxation of the host alone in the dipole's cell, with a search for lower electronic states, in our DFT code (560 atoms): 302 s on 32 vCPUs (AMD EPYC).", "a search of a defect's sites and shapes, with the learned potential PET-MAD, 2 runs (560 to 576 atoms): 256 to 314 s each on 16 vCPUs (Intel Xeon).", "r²SCAN relaxation of the defect in the dipole's cell, with a search for lower electronic states, in our DFT code, 10 runs (561 atoms): 399 to 2,538 s each on 32 vCPUs (AMD EPYC, Intel Xeon).", "relaxations with a learned potential, and not DFT, 20 runs (561 to 577 atoms): 7 to 48 s each on one shared H100.", "r²SCAN relaxation of the defect in the dipole's cell, with a search for lower electronic states, in our DFT code, 5 runs (561 atoms): 26 to 82 s each on one H100.", "r²SCAN relaxation of the host after the guest has left, in the dipole's cell, with a search for lower electronic states, in our DFT code, 3 runs (560 atoms): 24 to 26 s each on one H100.", "HSE06 single point of the defect in the dipole's cell, with a search for lower electronic states, in our DFT code, 5 runs (561 atoms): 45 to 49 s each on one H100.", "HSE06 single point of the host alone in the dipole's cell, with a search for lower electronic states, in our DFT code (560 atoms): 49 s on one H100.", "r²SCAN relaxation of carriers that the clean core traps, in the dipole's cell, with a search for lower electronic states, in our DFT code, 2 runs (560 atoms): 529 to 591 s each on 32 vCPUs (AMD EPYC).", "dielectric-dependent r²SCAN hybrid single point of the defect in the dipole's cell, with a search for lower electronic states, in our DFT code (561 atoms): 60 s on one H100.", "dielectric-dependent r²SCAN hybrid single point of the host alone in the dipole's cell, with a search for lower electronic states, in our DFT code (560 atoms): 56 s on one H200.", "r²SCAN relaxation of the host alone in the perfect supercell, with a search for lower electronic states, in our DFT code (576 atoms): 321 s on 32 vCPUs (AMD EPYC).", "r²SCAN relaxation of the defect in the perfect supercell, with a search for lower electronic states, in our DFT code, 14 runs (577 atoms): 369 to 3,440 s each on 32 vCPUs (AMD EPYC, Intel Xeon).", "r²SCAN relaxation of the defect in the perfect supercell, with a search for lower electronic states, in our DFT code (577 atoms): 47 s on one H100.", "HSE06 single point of the defect in the perfect supercell, with a search for lower electronic states, in our DFT code, 4 runs (577 atoms): 48 to 51 s each on one H100.", "HSE06 single point of the host alone in the perfect supercell, with a search for lower electronic states, in our DFT code (576 atoms): 47 s on one H100.", "dielectric-dependent r²SCAN hybrid single point of the defect in the perfect supercell, with a search for lower electronic states, in our DFT code (577 atoms): 61 s on one H100.", "dielectric-dependent r²SCAN hybrid single point of the host alone in the perfect supercell, with a search for lower electronic states, in our DFT code (576 atoms): 56 s on one H200."]}